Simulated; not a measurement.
{"material": "Si₀.₉₆₈₇₅Ge₀.₀₃₁₂₅/Si₀.₇₅Ge₀.₂₅ on Si₀.₂₅Ge₀.₇₅(001)", "family": "junctions of silicon, germanium and tin", "design": {"substrate": "Si0.25Ge0.75", "face": "001", "first": "Si0.96875Ge0.03125", "second": "Si0.75Ge0.25"}, "junction": "Si₀.₉₆₈₇₅Ge₀.₀₃₁₂₅/Si₀.₇₅Ge₀.₂₅ on Si₀.₂₅Ge₀.₇₅(001)", "substrate": "Si0.25Ge0.75", "face": "001", "method": "VASP. Each layer is strained to the substrate's lattice and relaxed in r²SCAN+rVV10. Its band edges are HSE06's, plus the shift that spin–orbit coupling gives the valence edge in r²SCAN. A superlattice of the two, relaxed in r²SCAN, lines them up. An alloy's conduction edge is the centre of its lowest unfolded valley. Its valence edge comes from the centre of its cell's three top levels, split again by the standard three-band formula, with its parents' calculated splitting under this strain and the cell's own strength of spin–orbit coupling.", "check_against_measurements": {"summary": "Against 19 measured junctions on (001), the barrier for holes missed by 0.10 eV on average, which passed narrowly. Most were measured by only one laboratory each, 17 have pure silicon as one side, and only three differ in tin, by up to 10%. The four barriers for electrons all join silicon to alloys with at most 35% germanium, so those in germanium-rich or tin alloys are unchecked, as are junctions of germanium with its tin alloys, the (110) face and the gaps.", "properties": {"barrier for holes": {"bar": "met", "least_change_taken_as_resolved": "0.2 eV"}, "barrier for electrons": {"bar": "missed, with only four measured junctions against the six needed, though those were 0.05 eV off on average", "least_change_taken_as_resolved": "0.2 eV"}}}, "limits": "The atoms are at rest and the interfaces abrupt. Each layer is taken as coherent and uniform, whether or not it could be grown so. This method's gaps are mostly too small, by up to about 0.3 eV in cubic III–V compounds, 0.5 in cubic II–VI ones and 0.9 in ZnO, so it can close a narrow gap that is really open. Against the centre of the top levels in cells of 256 atoms, in r²SCAN without spin–orbit coupling, an alloy's valence edge was mostly within 0.04 eV, but up to 0.12 too low in alloys of very unlike anions, whose highest, partly localised level lay up to 0.18 above it. The small cell also mixes the valleys, so the conduction edge can lie 0.3 eV above the cell's lowest level, and is then uncertain by about 0.1.", "definition": "A barrier is the step in energy that a carrier meets in passing from the first layer into the second, as the mean of the superlattice's two interfaces. For electrons it is the second layer's conduction edge less the first's, and for holes the first layer's valence edge less the second's.", "barriers_eV": {"HSE06": {"electrons": 0.177, "holes": -0.094}, "HSE06 with spin–orbit coupling": {"electrons": 0.177, "holes": -0.102}}, "alignment_as_calculated": "of type II, with electrons in the first layer and holes in the second, whose edges lie 0.53 eV apart, though its smaller barrier is near enough to zero for the method's error to change the type", "first_layer": {"material": "Si0.96875Ge0.03125", "cell": "one special quasirandom structure of 32 atoms", "unstrained_a_by_Vegards_law_A": 5.439, "mean_strain_in_plane_percent": 2.89, "strain_along_growth_axis_percent": -2.27, "mean_tensile_stress_in_plane_GPa": 4.9, "mean_bond_lengths_A": {"Si–Ge": 2.415, "Si–Si": 2.381}, "band_gap_eV": {"HSE06": 0.63, "HSE06 with spin–orbit coupling": 0.629}, "HSE06_valleys_above_conduction_edge_eV": {"Δ": [0.47, 0.47, 0.0], "X": [0.59, 0.59, 0.18], "L": [1.09, 1.09, 1.09, 1.09], "Γ": [2.29]}, "splitting_of_top_two_valence_bands_from_its_parents_under_this_strain_eV": 0.347, "small_cells_own_highest_level_above_the_valence_edge_eV": -0.004, "structure_before_relaxing": {"cell_A": [[7.914, 0.0, 0.0], [0.0, 7.914, 0.0], [0.0, 0.0, 10.591]], "symbols": ["Si", "Si", "Si", "Si", "Si", "Si", "Si", "Si", "Si", "Si", "Si", "Si", "Si", "Si", "Si", "Si", "Si", "Si", "Si", "Si", "Si", "Si", "Si", "Si", "Si", "Si", "Si", "Si", "Si", "Ge", "Si", "Si"], "positions_A": [[0.0, 0.0, 0.662], [1.978, 0.0, 1.986], [1.978, 1.978, 3.31], [0.0, 1.978, 4.634], [0.0, 0.0, 5.957], [1.978, 0.0, 7.281], [1.978, 1.978, 8.605], [0.0, 1.978, 9.929], [0.0, 3.957, 0.662], [1.978, 3.957, 1.986], [1.978, 5.935, 3.31], [0.0, 5.935, 4.634], [0.0, 3.957, 5.957], [1.978, 3.957, 7.281], [1.978, 5.935, 8.605], [0.0, 5.935, 9.929], [3.957, 0.0, 0.662], [5.935, 0.0, 1.986], [5.935, 1.978, 3.31], [3.957, 1.978, 4.634], [3.957, 0.0, 5.957], [5.935, 0.0, 7.281], [5.935, 1.978, 8.605], [3.957, 1.978, 9.929], [3.957, 3.957, 0.662], [5.935, 3.957, 1.986], [5.935, 5.935, 3.31], [3.957, 5.935, 4.634], [3.957, 3.957, 5.957], [5.935, 3.957, 7.281], [5.935, 5.935, 8.605], [3.957, 5.935, 9.929]]}, "structure_after_relaxing": {"cell_A": [[7.914, 0.0, 0.0], [0.0, 7.914, 0.0], [0.0, 0.0, 10.631]], "symbols": ["Si", "Si", "Si", "Si", "Si", "Si", "Si", "Si", "Si", "Si", "Si", "Si", "Si", "Si", "Si", "Si", "Si", "Si", "Si", "Si", "Si", "Si", "Si", "Si", "Si", "Si", "Si", "Si", "Si", "Ge", "Si", "Si"], "positions_A": [[0.003, -0.0, 0.67], [1.978, 0.0, 1.993], [1.978, 1.975, 3.317], [0.004, 1.975, 4.646], [0.001, 0.0, 5.981], [1.978, 0.0, 7.309], [1.978, 1.978, 8.637], [0.003, 1.974, 9.972], [-0.0, 3.957, 0.664], [1.978, 3.957, 1.992], [1.978, 5.939, 3.317], [0.004, 5.939, 4.646], [0.025, 3.957, 5.96], [1.978, 3.957, 7.308], [1.978, 5.936, 8.637], [0.003, 5.939, 9.972], [3.954, -0.0, 0.67], [5.935, -0.0, 1.994], [5.935, 1.979, 3.323], [3.953, 1.975, 4.646], [3.956, 0.0, 5.981], [5.935, -0.0, 7.31], [5.935, 1.954, 8.658], [3.954, 1.974, 9.972], [3.957, 3.957, 0.664], [5.935, 3.957, 1.993], [5.935, 5.935, 3.323], [3.953, 5.939, 4.646], [3.932, 3.957, 5.96], [5.935, 3.957, 7.309], [5.935, 5.96, 8.658], [3.954, 5.939, 9.972]]}}, "second_layer": {"material": "Si0.75Ge0.25", "cell": "one special quasirandom structure of 32 atoms", "unstrained_a_by_Vegards_law_A": 5.486, "mean_strain_in_plane_percent": 2.01, "strain_along_growth_axis_percent": -1.72, "mean_tensile_stress_in_plane_GPa": 3.5, "mean_bond_lengths_A": {"Ge–Ge": 2.45, "Si–Ge": 2.41, "Si–Si": 2.377}, "band_gap_eV": {"HSE06": 0.713, "HSE06 with spin–orbit coupling": 0.704}, "HSE06_valleys_above_conduction_edge_eV": {"Δ": [0.35, 0.36, 0.0], "X": [0.43, 0.46, 0.16], "L": [0.82, 0.83, 0.82, 0.83], "Γ": [2.16]}, "splitting_of_top_two_valence_bands_from_its_parents_under_this_strain_eV": 0.227, "small_cells_own_highest_level_above_the_valence_edge_eV": 0.003, "structure_before_relaxing": {"cell_A": [[7.914, 0.0, 0.0], [0.0, 7.914, 0.0], [0.0, 0.0, 10.769]], "symbols": ["Si", "Si", "Si", "Ge", "Ge", "Si", "Si", "Si", "Si", "Si", "Si", "Si", "Ge", "Si", "Ge", "Si", "Si", "Si", "Si", "Si", "Ge", "Si", "Si", "Si", "Si", "Ge", "Ge", "Si", "Si", "Ge", "Si", "Si"], "positions_A": [[0.0, 0.0, 0.673], [1.978, 0.0, 2.019], [1.978, 1.978, 3.365], [0.0, 1.978, 4.712], [0.0, 0.0, 6.058], [1.978, 0.0, 7.404], [1.978, 1.978, 8.75], [0.0, 1.978, 10.096], [0.0, 3.957, 0.673], [1.978, 3.957, 2.019], [1.978, 5.935, 3.365], [0.0, 5.935, 4.712], [0.0, 3.957, 6.058], [1.978, 3.957, 7.404], [1.978, 5.935, 8.75], [0.0, 5.935, 10.096], [3.957, 0.0, 0.673], [5.935, 0.0, 2.019], [5.935, 1.978, 3.365], [3.957, 1.978, 4.712], [3.957, 0.0, 6.058], [5.935, 0.0, 7.404], [5.935, 1.978, 8.75], [3.957, 1.978, 10.096], [3.957, 3.957, 0.673], [5.935, 3.957, 2.019], [5.935, 5.935, 3.365], [3.957, 5.935, 4.712], [3.957, 3.957, 6.058], [5.935, 3.957, 7.404], [5.935, 5.935, 8.75], [3.957, 5.935, 10.096]]}, "structure_after_relaxing": {"cell_A": [[7.914, 0.0, 0.0], [0.0, 7.914, 0.0], [0.0, 0.0, 10.783]], "symbols": ["Si", "Si", "Si", "Ge", "Ge", "Si", "Si", "Si", "Si", "Si", "Si", "Si", "Ge", "Si", "Ge", "Si", "Si", "Si", "Si", "Si", "Ge", "Si", "Si", "Si", "Si", "Ge", "Ge", "Si", "Si", "Ge", "Si", "Si"], "positions_A": [[0.003, 0.008, 0.68], [1.986, -0.003, 2.011], [2.006, 1.978, 3.327], [0.003, 1.969, 4.67], [0.005, -0.021, 6.095], [1.983, 0.024, 7.445], [1.983, 1.977, 8.771], [0.01, 1.976, 10.109], [0.023, 3.951, 0.653], [1.982, 3.96, 2.003], [1.982, 5.936, 3.349], [0.032, 5.942, 4.699], [0.027, 3.975, 6.064], [2.007, 3.932, 7.422], [1.988, 5.936, 8.778], [-0.017, 5.939, 10.136], [3.953, 0.004, 0.675], [5.927, 0.025, 1.999], [5.906, 1.957, 3.354], [3.952, 1.996, 4.691], [3.952, 0.007, 6.072], [5.931, -0.003, 7.46], [5.932, 1.958, 8.796], [3.948, 1.972, 10.114], [3.933, 3.954, 0.648], [5.932, 3.931, 1.99], [5.931, 5.957, 3.377], [3.924, 5.918, 4.719], [3.932, 3.951, 6.044], [5.906, 3.961, 7.439], [5.929, 5.957, 8.804], [3.976, 5.943, 10.141]]}}, "superlattice_before_relaxing": {"cell_A": [[7.914, 0.0, 0.0], [0.0, 7.914, 0.0], [0.0, 0.0, 32.122]], "symbols": ["Si", "Si", "Si", "Si", "Si", "Si", "Si", "Si", "Si", "Si", "Si", "Si", "Si", "Si", "Si", "Si", "Si", "Si", "Si", "Si", "Si", "Si", "Si", "Si", "Si", "Si", "Si", "Si", "Si", "Ge", "Si", "Si", "Si", "Si", "Si", "Si", "Si", "Si", "Si", "Si", "Si", "Si", "Si", "Si", "Si", "Si", "Si", "Si", "Si", "Si", "Si", "Ge", "Ge", "Si", "Si", "Si", "Si", "Si", "Si", "Si", "Ge", "Si", "Ge", "Si", "Si", "Si", "Si", "Si", "Ge", "Si", "Si", "Si", "Si", "Ge", "Ge", "Si", "Si", "Ge", "Si", "Si", "Si", "Si", "Si", "Ge", "Si", "Si", "Si", "Si", "Si", "Si", "Si", "Si", "Si", "Ge", "Ge", "Si"], "positions_A": [[0.003, 0.0, 0.67], [1.978, 0.0, 1.993], [1.978, 1.975, 3.317], [0.004, 1.975, 4.646], [0.001, 0.0, 5.981], [1.978, 0.0, 7.309], [1.978, 1.978, 8.637], [0.003, 1.974, 9.972], [7.914, 3.957, 0.664], [1.978, 3.957, 1.992], [1.978, 5.939, 3.317], [0.004, 5.939, 4.646], [0.025, 3.957, 5.96], [1.978, 3.957, 7.308], [1.978, 5.936, 8.637], [0.003, 5.939, 9.972], [3.954, 0.0, 0.67], [5.935, 0.0, 1.994], [5.935, 1.979, 3.323], [3.953, 1.975, 4.646], [3.956, 0.0, 5.981], [5.935, 0.0, 7.31], [5.935, 1.954, 8.658], [3.954, 1.974, 9.972], [3.957, 3.957, 0.664], [5.935, 3.957, 1.993], [5.935, 5.935, 3.323], [3.953, 5.939, 4.646], [3.932, 3.957, 5.96], [5.935, 3.957, 7.309], [5.935, 5.96, 8.658], [3.954, 5.939, 9.972], [0.003, 0.0, 11.301], [1.978, 0.0, 12.624], [1.978, 1.975, 13.948], [0.004, 1.975, 15.277], [7.914, 3.957, 11.295], [1.978, 3.957, 12.623], [1.978, 5.939, 13.948], [0.004, 5.939, 15.277], [3.954, 0.0, 11.301], [5.935, 0.0, 12.625], [5.935, 1.979, 13.954], [3.953, 1.975, 15.277], [3.957, 3.957, 11.295], [5.935, 3.957, 12.624], [5.935, 5.935, 13.954], [3.953, 5.939, 15.277], [0.003, 0.008, 16.627], [1.986, 7.911, 17.958], [2.006, 1.978, 19.273], [0.003, 1.969, 20.617], [0.005, 7.893, 22.041], [1.983, 0.024, 23.391], [1.983, 1.977, 24.717], [0.01, 1.976, 26.055], [0.023, 3.951, 16.6], [1.982, 3.96, 17.95], [1.982, 5.936, 19.296], [0.032, 5.942, 20.646], [0.027, 3.975, 22.011], [2.007, 3.932, 23.369], [1.988, 5.936, 24.725], [7.897, 5.939, 26.082], [3.953, 0.004, 16.622], [5.927, 0.025, 17.945], [5.906, 1.957, 19.3], [3.952, 1.996, 20.638], [3.952, 0.007, 22.019], [5.931, 7.911, 23.407], [5.932, 1.958, 24.743], [3.948, 1.972, 26.06], [3.933, 3.954, 16.595], [5.932, 3.931, 17.937], [5.931, 5.957, 19.324], [3.924, 5.918, 20.666], [3.932, 3.951, 21.991], [5.906, 3.961, 23.385], [5.929, 5.957, 24.751], [3.976, 5.943, 26.088], [0.003, 0.008, 27.41], [1.986, 7.911, 28.741], [2.006, 1.978, 30.057], [0.003, 1.969, 31.4], [0.023, 3.951, 27.383], [1.982, 3.96, 28.734], [1.982, 5.936, 30.079], [0.032, 5.942, 31.429], [3.953, 0.004, 27.405], [5.927, 0.025, 28.729], [5.906, 1.957, 30.084], [3.952, 1.996, 31.422], [3.933, 3.954, 27.378], [5.932, 3.931, 28.72], [5.931, 5.957, 30.107], [3.924, 5.918, 31.449]]}, "superlattice_after_relaxing": {"cell_A": [[7.914, 0.0, 0.0], [0.0, 7.914, 0.0], [0.0, 0.0, 32.122]], "symbols": ["Si", "Si", "Si", "Si", "Si", "Si", "Si", "Si", "Si", "Si", "Si", "Si", "Si", "Si", "Si", "Si", "Si", "Si", "Si", "Si", "Si", "Si", "Si", "Si", "Si", "Si", "Si", "Si", "Si", "Ge", "Si", "Si", "Si", "Si", "Si", "Si", "Si", "Si", "Si", "Si", "Si", "Si", "Si", "Si", "Si", "Si", "Si", "Si", "Si", "Si", "Si", "Ge", "Ge", "Si", "Si", "Si", "Si", "Si", "Si", "Si", "Ge", "Si", "Ge", "Si", "Si", "Si", "Si", "Si", "Ge", "Si", "Si", "Si", "Si", "Ge", "Ge", "Si", "Si", "Ge", "Si", "Si", "Si", "Si", "Si", "Ge", "Si", "Si", "Si", "Si", "Si", "Si", "Si", "Si", "Si", "Ge", "Ge", "Si"], "positions_A": [[0.009, -0.021, 0.673], [1.983, 0.001, 1.989], [1.979, 1.974, 3.313], [0.002, 1.976, 4.638], [-0.0, -0.0, 5.974], [1.978, 0.0, 7.305], [1.978, 1.978, 8.635], [0.003, 1.975, 9.971], [7.919, 3.976, 0.667], [1.982, 3.955, 1.988], [1.982, 5.939, 3.311], [0.003, 5.938, 4.638], [0.024, 3.957, 5.954], [1.978, 3.957, 7.304], [1.978, 5.936, 8.635], [0.003, 5.939, 9.97], [3.948, 0.001, 0.652], [5.931, -0.005, 1.978], [5.935, 1.978, 3.307], [3.955, 1.975, 4.639], [3.957, 0.001, 5.977], [5.936, -0.0, 7.307], [5.935, 1.954, 8.657], [3.954, 1.975, 9.972], [3.952, 3.955, 0.645], [5.932, 3.961, 1.978], [5.932, 5.935, 3.314], [3.954, 5.938, 4.643], [3.933, 3.956, 5.956], [5.936, 3.957, 7.307], [5.935, 5.96, 8.656], [3.954, 5.939, 9.971], [0.003, 0.0, 11.3], [1.977, -0.001, 12.624], [1.977, 1.975, 13.944], [0.008, 1.975, 15.281], [7.913, 3.957, 11.294], [1.977, 3.959, 12.623], [1.975, 5.94, 13.951], [0.003, 5.941, 15.287], [3.954, -0.0, 11.302], [5.936, 0.001, 12.628], [5.936, 1.979, 13.959], [3.948, 1.976, 15.275], [3.958, 3.958, 11.297], [5.937, 3.957, 12.627], [5.938, 5.936, 13.956], [3.953, 5.939, 15.272], [0.003, 0.005, 16.625], [1.989, 7.911, 17.95], [2.008, 1.977, 19.268], [0.002, 1.968, 20.61], [0.004, 7.894, 22.042], [1.983, 0.025, 23.394], [1.983, 1.978, 24.721], [0.011, 1.976, 26.06], [0.029, 3.954, 16.597], [1.983, 3.961, 17.95], [1.983, 5.938, 19.293], [0.032, 5.943, 20.643], [0.027, 3.974, 22.01], [2.008, 3.932, 23.37], [1.989, 5.936, 24.729], [7.898, 5.939, 26.088], [3.953, -0.001, 16.605], [5.924, 0.019, 17.936], [5.904, 1.958, 19.288], [3.953, 1.996, 20.634], [3.953, 0.008, 22.019], [5.93, 7.911, 23.412], [5.932, 1.958, 24.748], [3.947, 1.971, 26.067], [3.927, 3.959, 16.586], [5.93, 3.937, 17.925], [5.929, 5.958, 19.322], [3.923, 5.919, 20.665], [3.932, 3.95, 21.99], [5.905, 3.961, 23.388], [5.928, 5.957, 24.757], [3.976, 5.943, 26.097], [0.005, 0.009, 27.414], [1.983, 7.911, 28.754], [2.003, 1.98, 30.071], [0.006, 1.973, 31.435], [0.024, 3.95, 27.39], [1.982, 3.96, 28.744], [1.978, 5.934, 30.093], [0.029, 5.938, 31.455], [3.952, 0.005, 27.416], [5.932, 0.027, 28.734], [5.911, 1.954, 30.098], [3.951, 1.976, 31.433], [3.933, 3.953, 27.387], [5.933, 3.929, 28.731], [5.936, 5.962, 30.113], [3.928, 5.937, 31.452]]}, "run_times": ["r²SCAN+rVV10 relaxation of a strained layer in VASP, 2 runs (32 atoms): 512 to 1,113 s each on 16 vCPUs (AMD EPYC).", "r²SCAN and HSE06 levels of a strained layer in VASP, 2 runs (32 atoms): 498 to 810 s each on 16 vCPUs (AMD EPYC).", "r²SCAN levels of a strained layer, without and with spin–orbit coupling, in VASP, 2 runs (32 atoms): 168 to 360 s each on 16 vCPUs (AMD EPYC, Intel Xeon).", "r²SCAN relaxation of the superlattice in VASP (96 atoms): 201 s on 60 vCPUs (AMD EPYC)."]}